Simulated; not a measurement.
{"conductor": "Rh (fcc)", "boundary": "Σ5 (310)[001] symmetric tilt boundary", "disorientation_deg": 36.9, "guest": "H", "series": ["The resistance that guests add to the Σ5 (310)[001] symmetric tilt boundary of Rh (fcc)", "The resistance that H adds to conductors' grain boundaries"], "method": "Landauer transmission at zero bias between two semi-infinite perfect crystals, from plane-wave PAW DFT in our DFT code, in r²SCAN, PBEsol and LAK (the meta-GGA of Lebeda, Aschebrock and Kümmel), all on one structure. The junction's potential comes from a slab of 81 atoms, with about 15 Å or more of each crystal, k-points that span 38 Å or more, a Gaussian smearing of 0.1 eV and no search for lower electronic states. Each crystal's potential comes from a bulk run of its own. The plane waves fade out smoothly around 510 eV in r²SCAN, 480 eV in PBEsol and 570 eV in LAK. The conductance per area, G, is averaged over the electrons' energies at 300 K, with the atoms at rest, and is summed over 817 inequivalent k-points in r²SCAN, which the program refined. With G₁ and G₂ the perfect crystals' ballistic conductances, the specific resistance is 1/G − (1/G₁ + 1/G₂)/2, a formula that takes the arriving electrons' directions to be randomised. 1 fΩ m² is 10⁻¹⁵ Ω m². Those sizes and methods are of the cell with 4.38 guests per nm². The clean boundary has the same cutoffs, in its own repeat.", "structure_found_by": "The clean boundary is flat, ordered and at 0 K. 3,467 trials on interatomic potentials, ranked by the learned potential PET-MAD, proposed its forms. r²SCAN relaxed the best in a periodic bicrystal, whose boundaries are about 12 Å apart, and this is the lowest that ended soundly, or the simplest that ties with it. It was then set between two perfect crystals at r²SCAN's lattice, which were held at the offset of that bicrystal's grains, and r²SCAN relaxed the 18 Å between them again, in a slab with about 7 Å or more of each. At 1.09 guests per nm², a learned potential proposed the guest's sites, r²SCAN relaxed 11 of them, and the lowest sound one was taken. Each denser cell starts from that site in a smaller repeat, with no new search, so it needn't be the lowest form at its coverage, and whether it would form wasn't calculated. Every cell was relaxed as a bicrystal with guests at one of its two boundaries, whose grains could part and slide, and then between perfect crystals as the clean one was. The guests are an ordered array, and not a random one. The dilute guest had no moment over 0.1 μB, so no cell has spin.", "tests": "On 15 ordered grain boundaries in 11 conductors, 25 Å of each crystal in the slab changed the resistance by at most 0.5%. Relaxing a region about 10 Å thicker around each of those boundaries changed its resistance by at most 2%. As a second code, SIESTA with TBtrans repeated 200 of our smaller ordered boundaries in PBEsol, on the same structures and by the same formula. Of those, 95 had a guest, and 183 were drawn at random. It gave no result on 2 more. Our DFT code's whole resistance differed from SIESTA's by a median 1.3%, and by at most 20%. In seven null tests, in which the guest was the host's own atom in a shaken supercell, the resistance came within 1.5% of the clean boundary's, and our margin for a real change is twice that. Without the refined run, what the guests add in the main method moved by a median 0.2% of the clean boundary's resistance, and by at most 3%, in 51 cells of 19 cases. A null test at copper's coherent twin was then 3.6% off, so without that run the margin is 7% at a boundary that reflects under a tenth.", "lab_check": "We found no usable measurement of what a known amount of an impurity adds to a boundary's resistance. On elemental metals' clean boundaries this method missed its lab check, as in earlier studies, since real polycrystals resisted up to several times as much.", "the_dilute_site": {"about": "In r²SCAN, PBEsol and RPBE, on r²SCAN's structures, scaled to each method's lattice, at a fixed length and at 0 K. A negative energy favours the boundary over the guest's lowest site in the bulk. In 20 tests, twice the area moved such an energy by about 0.04 eV on average (3 to 6% of the mean size), and by 0.2 eV at most. The lab check above isn't of these energies.", "sort": "an added atom", "distance_from_the_boundary's_plane_A": 0.33, "segregation_energy_eV": {"r²SCAN": -0.36, "PBEsol": -0.34, "RPBE": -0.3}}, "by_coverage": [{"guests_per_nm2": 1.09, "guests'_spacing_along_their_rows_and_between_those_A": [9.7, 9.5], "doubts": ["Some of these results are doubtful; see the notes after them."], "results": {"r²SCAN": {"specific_resistance_fOhm_m2": 0.528, "conductance_per_fOhm_m2": 1.051, "perfect_crystal's_ballistic_conductance_per_fOhm_m2": 2.36, "percent_of_channels_reflected": 55.5, "program's_estimate_of_the_k_sum's_error_in_the_conductance_percent": 0.9}, "PBEsol": {"specific_resistance_fOhm_m2": 0.545, "conductance_per_fOhm_m2": 1.031, "perfect_crystal's_ballistic_conductance_per_fOhm_m2": 2.35, "percent_of_channels_reflected": 56.2, "program's_estimate_of_the_k_sum's_error_in_the_conductance_percent": 0.8}, "LAK": {"specific_resistance_fOhm_m2": 0.509, "conductance_per_fOhm_m2": 1.076, "perfect_crystal's_ballistic_conductance_per_fOhm_m2": 2.38, "percent_of_channels_reflected": 54.8, "program's_estimate_of_the_k_sum's_error_in_the_conductance_percent": 0.8}}, "clean_boundary's_specific_resistance_fOhm_m2": {"r²SCAN": 0.525, "PBEsol": 0.543, "LAK": 0.502}, "added_resistance_fOhm_m2": {"r²SCAN": 0.004, "PBEsol": 0.002, "LAK": 0.006}, "added_as_percent_of_the_clean": {"r²SCAN": 1, "PBEsol": 0, "LAK": 1}, "agreement": "The change is within our margin of 3% in every method.", "in_r²SCAN": {"guest's_neighbours_within_1.25_times_its_shortest_bonds_A": {"Rh": [1.84, 1.94, 1.94, 1.97, 2.08]}, "widening_over_the_clean_boundary_A": 0.02, "grains'_slide_from_the_start_A": 0.02, "largest_change_in_a_distance_under_3.5_A_from_the_start_A": 0.02, "guest's_Bader_charge_e": -0.12}, "notes_on_the_results": {"doubts": ["In r²SCAN and PBEsol and LAK this cell or the clean one lacks the second, refined self-consistent run, so their difference is less sure.", "In the transmission's longer slab r²SCAN leaves a force of 0.11 eV/Å on a relaxed atom."]}}, {"guests_per_nm2": 4.38, "guests'_spacing_along_their_rows_and_between_those_A": [3.8, 6.0], "doubts": ["Some of these results are doubtful; see the notes after them."], "results": {"r²SCAN": {"specific_resistance_fOhm_m2": 0.537, "conductance_per_fOhm_m2": 1.042, "perfect_crystal's_ballistic_conductance_per_fOhm_m2": 2.37, "percent_of_channels_reflected": 56.0, "program's_estimate_of_the_k_sum's_error_in_the_conductance_percent": 0.8}, "PBEsol": {"specific_resistance_fOhm_m2": 0.553, "conductance_per_fOhm_m2": 1.022, "perfect_crystal's_ballistic_conductance_per_fOhm_m2": 2.35, "percent_of_channels_reflected": 56.5, "program's_estimate_of_the_k_sum's_error_in_the_conductance_percent": 0.9}, "LAK": {"specific_resistance_fOhm_m2": 0.518, "conductance_per_fOhm_m2": 1.067, "perfect_crystal's_ballistic_conductance_per_fOhm_m2": 2.38, "percent_of_channels_reflected": 55.2, "program's_estimate_of_the_k_sum's_error_in_the_conductance_percent": 0.9}}, "clean_boundary's_specific_resistance_fOhm_m2": {"r²SCAN": 0.525, "PBEsol": 0.543, "LAK": 0.502}, "added_resistance_fOhm_m2": {"r²SCAN": 0.012, "PBEsol": 0.009, "LAK": 0.015}, "added_as_percent_of_the_clean": {"r²SCAN": 2, "PBEsol": 2, "LAK": 3}, "agreement": "The change is within our margin of 3% in some of the methods.", "in_r²SCAN": {"guest's_neighbours_within_1.25_times_its_shortest_bonds_A": {"Rh": [1.85, 1.91, 1.91, 2.04, 2.07]}, "widening_over_the_clean_boundary_A": 0.09, "grains'_slide_from_the_start_A": 0.09, "largest_change_in_a_distance_under_3.5_A_from_the_start_A": 0.1, "guest's_Bader_charge_e": -0.13}, "notes_on_the_results": {"doubts": ["In r²SCAN and PBEsol and LAK this cell or the clean one lacks the second, refined self-consistent run, so their difference is less sure.", "In the transmission's longer slab r²SCAN leaves a force of 0.12 eV/Å on a relaxed atom."]}}], "the_boundary": {"about": "In r²SCAN, for the clean boundary in the periodic bicrystal. A bond joins atoms within 3.24 Å. An atom is disturbed if its neighbours lie, as a root mean square, over a tenth of the shortest bond from their places in either grain.", "lattice_constants_A": [3.801, 3.801, 3.801], "energy_J_m2": 1.458, "excess_volume_A3_per_A2": 0.35, "repeat's_area_A2": 22.8, "the_boundary's_plane_is": "a glide plane", "disturbed_atoms_per_nm2": 35.0, "net_bonds_missing_per_nm2": 26.3, "shortest_distances_A": {"bicrystal": {"Rh–Rh": 2.45}, "bulk": {"Rh–Rh": 2.69}}}, "structure_at_4.38_guests_per_nm2": {"guest's_place_among_the_atoms_between_counted_from_0": 15, "repeat_in_the_plane_A": [[3.8006, 0.0, 0.0], [0.0, 6.0093, 0.0]], "lower_crystal": {"fills_the_heights_below_A": 2.58, "vectors_A": [[-3.8006, 0.0, 0.0], [0.0, -6.0093, 0.0], [1.9003, -1.8028, 0.6009]], "atoms_A": [["Rh", -0.001, 4.504, 5.885]]}, "atoms_between_A": [["Rh", 1.899, 1.497, 2.885], ["Rh", -0.001, 5.702, 3.482], ["Rh", 1.899, 3.9, 4.085], ["Rh", -0.001, 2.091, 4.686], ["Rh", 1.899, 0.3, 5.279], ["Rh", -0.001, 4.494, 5.879], ["Rh", 1.899, 2.693, 6.505], ["Rh", -0.001, 0.894, 7.089], ["Rh", 1.899, 5.113, 7.662], ["Rh", -0.001, 3.307, 8.285], ["Rh", 1.899, 1.485, 8.929], ["Rh", -0.001, 5.699, 9.508], ["Rh", 1.899, 3.904, 9.988], ["Rh", -0.001, 2.107, 10.768], ["Rh", 1.899, 0.206, 11.224], ["H", -0.001, 3.296, 12.185], ["Rh", 1.899, 3.3, 12.396], ["Rh", -0.001, 5.248, 12.873], ["Rh", 1.899, 0.975, 13.604], ["Rh", -0.001, 2.792, 14.159], ["Rh", 1.899, 4.601, 14.731], ["Rh", -0.001, 0.399, 15.341], ["Rh", 1.9, 2.203, 15.964], ["Rh", -0.001, 3.995, 16.55], ["Rh", 1.9, 5.799, 17.135], ["Rh", -0.001, 1.586, 17.755], ["Rh", 1.9, 3.4, 18.354], ["Rh", -0.001, 5.195, 18.95], ["Rh", 1.9, 0.992, 19.551], ["Rh", -0.001, 2.794, 20.153], ["Rh", 1.9, 4.597, 20.748]], "upper_crystal": {"fills_the_heights_above_A": 21.056, "vectors_A": [[3.8006, 0.0, 0.0], [0.0, 6.0093, 0.0], [-1.9003, 1.8028, 0.6009]], "atoms_A": [["Rh", -0.001, 1.595, 17.751]]}}, "run_times": ["r²SCAN relaxation between two leads, in our DFT code (54 atoms): 8 s on one H200.", "r²SCAN relaxation of a bicrystal and its third vector, in our DFT code, 2 runs (152 to 153 atoms): 153 to 214 s each on 32 vCPUs (AMD EPYC, Intel Xeon).", "r²SCAN relaxation between two leads, in our DFT code, 2 runs (55 to 217 atoms): 67 to 2,397 s each on 32 vCPUs (AMD EPYC, Intel Xeon).", "r²SCAN transmission in our DFT code (321 atoms): 280 s on one H100.", "PBEsol transmission in our DFT code (321 atoms): 297 s on one H100.", "LAK transmission in our DFT code, 2 runs (80 to 321 atoms): 40 to 245 s each on one H100.", "r²SCAN transmission in our DFT code, 2 runs (80 to 81 atoms): 1,021 to 1,287 s each on 32 vCPUs (AMD EPYC, Intel Xeon).", "PBEsol transmission in our DFT code, 2 runs (80 to 81 atoms): 653 to 788 s each on 32 vCPUs (AMD EPYC, Intel Xeon).", "r²SCAN relaxation of a bicrystal and its third vector, in our DFT code, 2 runs (38 to 39 atoms): 38 to 67 s each on 16 vCPUs (AMD EPYC, Intel Xeon).", "LAK transmission in our DFT code (81 atoms): 565 s on 32 vCPUs (AMD EPYC)."]}